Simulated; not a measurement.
{"formula": "NiAl", "space_group": "C2/m", "property": "orbital make-up of the electronic states", "method": {"name": "r²SCAN, with Löwdin's projections of the states", "program": "our DFT code", "known_error": "In our tests on 61 crystals, our DFT code and VASP agreed within 0.05 eV on a centre and 1 point on a share nine times in ten, but another choice of orbitals often changes a share by 10 to 60% of itself, and typically moves a centre by 0.1 eV, or by 0.3 for an early metal's d and 0.7 for a metal's p."}, "notes": ["Our DFT code projects the states on free atoms' orbitals, made orthogonal by Löwdin's method, and our own script averages over energy, so counts and shares are approximate.", "A shell's centre is the mean energy of the middle 80% of its filled states, over all its element's atoms, and its marks are the means around their 10% and 90% points. Its count includes its share of the bonds, so a formally empty shell has one too.", "Energies are from the Fermi level, and states are counted down to −12 eV, or −17 for Al 3p. A shell may have gaps between its marks, so its centre is a mean and needn't be a level. Weight in a distant band can pull a mark far out, and the centre too.", "Densities of states are of both spins, and are converged to about 5%, except beside narrow peaks and in dips. Those at the Fermi level are averaged over about 0.1 eV, so beside a steep edge they take in its tail.", "The rest of the states lies in shells that aren't named, such as most elements' outer s, or in no orbital, as between the atoms. Most metals' empty p shells aren't projected on, so their neighbours' counts and shares take in part of that weight."], "structure": {"cell": {"a": 11.518, "b": 3.953, "c": 6.59, "beta": 122.67}, "sites": [["Ni", "2a", 0, 0, 0], ["Ni", "4i", 0.1017, 0, 0.4444], ["Ni", "4i", 0.2565, 0, 0.2806], ["Al", "2d", 0, 0.5, 0.5], ["Al", "4i", 0.1541, 0, 0.8519], ["Al", "4i", 0.372, 0, 0.7553]], "relaxed_in": "r²SCAN", "starting_structure": "a calculated one from the Alexandria database"}, "values": {"filled_shells": {"Ni 3d": {"electrons_per_atom": 8.9, "centre_eV": -2.22, "lower_mark_eV": -3.8, "upper_mark_eV": -1.0}, "Al 3p": {"electrons_per_atom": 2.3, "centre_eV": -3.9, "lower_mark_eV": -7.8, "upper_mark_eV": -0.8}}, "states_at_the_fermi_level_per_eV_per_atom": 0.36, "mean_states_per_eV_per_atom_in_ranges_from_the_fermi_level": {"−1.5 to 0 eV": 0.96, "−0.3 to 0 eV": 0.39, "0 to 0.3 eV": 0.36, "0 to 1.5 eV": 0.3}, "shares_at_the_fermi_level_percent": {"Ni 3d": 56, "Al 3p": 32, "the rest": 12}, "states_at_the_fermi_level_per_eV_per_atom_of_its_element": {"Ni 3d": 0.41, "Al 3p": 0.23}}, "ground_state": {"method": "r²SCAN", "program": "our DFT code", "energy_above_hull_meV_per_atom": 96, "magnetic_order": "none"}, "notes_on_the_results": {"notes": ["Within 1.5 eV of the Fermi level the density of states, per eV and atom and averaged over about 0.1 eV, is highest (2.00) at the lower end of that range. Within 1.5 eV of the Fermi level it is lowest (0.23) at the upper end of that range.", "The remaining notes are on the crystal's structure and ground state.", "The crystal lies 96 meV per atom above another structure of this formula, a measured one (COD 9008802) in space group Pm-3m."]}, "run_times": {"this_property": ["Our DFT code, r²SCAN single point with density of states (10 atoms, 11×11×11 k-mesh, 19×19×19 k-mesh for the density of states): 3.0 min on 16 vCPUs (Intel Xeon)."]}}